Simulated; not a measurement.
{"formula": "Ba3ZrNb2O9", "space_group": "P-3m1", "property": "magnetic moments under pressure", "method": {"name": "r²SCAN, from cells of slightly less and more volume with the shape and atoms relaxed, at 0 K", "program": "dft", "known_error": "In our tests of r²SCAN on three strongly magnetic metals, the net moment's fall with pressure was within 12% of the measured one in two of them, but three times too small in YFe₂, and in 29 crystals whose d ln m/d ln V was 1 or more, another meta-GGA found no magnetic order in half, and typically differed by a factor of two in the rest."}, "notes": ["The remaining notes are on the crystal's structure and ground state.", "Without a U, r²SCAN can turn an insulating oxide or halide with moments into a metal.", "r²SCAN can give a metal moments that are too large, or that the real one lacks, and can choose the wrong order."], "caution": "The crystal's structure or ground state is in some doubt; see the notes after the results.", "structure": {"cell": {"a": 5.849, "c": 7.158}, "sites": [["Ba", "1a", 0, 0, 0], ["Ba", "2d", "1/3", "2/3", 0.3339], ["Zr", "1b", 0, 0, 0.5], ["Nb", "2d", "1/3", "2/3", 0.8378], ["O", "3e", 0.5, 0, 0], ["O", "6i", 0.1695, 0.8305, 0.6713]], "relaxed_in": "r²SCAN", "starting_structure": "a calculated one, made by putting other elements into a structure from the Materials Project or the Crystallography Open Database and relaxing it with the learned potential PET-OMat"}, "values": {"log_moment_slope_with_log_volume": null, "hydrostatic_bulk_modulus_GPa": 176}, "ground_state": {"method": "r²SCAN", "program": "dft", "energy_above_hull_meV_per_atom": 13, "magnetic_order": "ferromagnetic", "kind_of_order_is_decided_in_this_method": false}, "notes_on_the_results": {"notes": ["With 2% less and more volume (steps of 0.02 in ln V), and the shape and atoms relaxed, in the same magnetic order, the pressure changes by +3.68 and −3.37 GPa, which is a bulk modulus of 176 GPa. Each 1% of volume changes a by 0.33% and c by 0.33%.", "The moments are too weak for a slope, at 0.003 μB per atom. From the squeezed cell to the stretched one, the integral of the spin density's size is 0.000, 0.003 and 0.012 μB per atom.", "The remaining notes are on the crystal's structure and ground state.", "The magnetic order is undecided, since the lowest states are too close to rank with confidence.", "The ground state's Fermi level lies about 0.8 eV above a gap of about 2.9 eV, with 2 electrons between them for every 15 atoms."]}, "run_times": {"this_property": ["r²SCAN relaxation in a fixed cell, 10 runs (15 atoms, 525 k-points, spin-polarised): from 25 s (1 step) to 86 s (5 steps) on 16 vCPUs (AMD EPYC), summing to 9.0 min."]}}